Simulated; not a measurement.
{"formula": "La2YNi2", "space_group": "P4/mbm", "property": "orbital make-up of the electronic states", "method": {"name": "r²SCAN, with Löwdin's projections of the states", "program": "our DFT code", "known_error": "In our tests on 61 crystals, our DFT code and VASP agreed within 0.05 eV on a centre and 1 point on a share nine times in ten, but another choice of orbitals often changes a share by 10 to 60% of itself, and typically moves a centre by 0.1 eV, or by 0.3 for an early metal's d and 0.7 for a metal's p."}, "notes": ["Our DFT code projects the states on free atoms' orbitals, made orthogonal by Löwdin's method, and our own script averages over energy, so counts and shares are approximate.", "A shell's centre is the mean energy of the middle 80% of its filled states, over all its element's atoms, and its marks are the means around their 10% and 90% points. Its count includes its share of the bonds, so a formally empty shell has one too.", "Energies are from the Fermi level, and states are counted down to −12 eV, or −17 for La 5d and Y 4d. A shell may have gaps between its marks, so its centre is a mean and needn't be a level. Weight in a distant band can pull a mark far out, and the centre too.", "Densities of states are of both spins, and are converged to about 5%, except beside narrow peaks and in dips. Those at the Fermi level are averaged over about 0.1 eV, so beside a steep edge they take in its tail.", "The rest of the states lies in shells that aren't named, such as most elements' outer s, or in no orbital, as between the atoms. Most metals' empty p shells aren't projected on, so their neighbours' counts and shares take in part of that weight.", "The d shells of La and Y are wide enough to take in part of the neighbours' states, so their weight in the filled states and at the Fermi level can be too high.", "The f shell of La is empty in the free atom, so its count is mixed in from other states, and its weight in the filled states and at the Fermi level depends much on the projection."], "structure": {"cell": {"a": 7.769, "c": 3.974}, "sites": [["La", "4g", 0.1663, 0.6663, 0], ["Y", "2b", 0, 0, 0.5], ["Ni", "4h", 0.3786, 0.8786, 0.5]], "relaxed_in": "r²SCAN", "starting_structure": "a calculated one from the Alexandria database"}, "values": {"filled_shells": {"La 5d": {"electrons_per_atom": 2.4, "centre_eV": -1.81, "lower_mark_eV": -3.3, "upper_mark_eV": -0.2}, "La 4f": {"electrons_per_atom": 0.2, "centre_eV": -1.36, "lower_mark_eV": -2.4, "upper_mark_eV": -0.2}, "Y 4d": {"electrons_per_atom": 2.0, "centre_eV": -1.38, "lower_mark_eV": -3.6, "upper_mark_eV": -0.2}, "Ni 3d": {"electrons_per_atom": 8.9, "centre_eV": -1.77, "lower_mark_eV": -2.4, "upper_mark_eV": -1.2}}, "states_at_the_fermi_level_per_eV_per_atom": 0.95, "mean_states_per_eV_per_atom_in_ranges_from_the_fermi_level": {"−1.5 to 0 eV": 1.28, "−0.3 to 0 eV": 0.84, "0 to 0.3 eV": 0.94, "0 to 1.5 eV": 1.33}, "shares_at_the_fermi_level_percent": {"La 5d": 49, "Y 4d": 21, "Ni 3d": 12, "La 4f": 5, "the rest": 12}, "states_at_the_fermi_level_per_eV_per_atom_of_its_element": {"La 5d": 1.17, "La 4f": 0.11, "Y 4d": 1.01, "Ni 3d": 0.3}}, "ground_state": {"method": "r²SCAN", "program": "our DFT code", "energy_above_hull_meV_per_atom": 96, "magnetic_order": "none"}, "notes_on_the_results": {"notes": ["Within 1.5 eV of the Fermi level the density of states, per eV and atom and averaged over about 0.1 eV, is highest (3.55) at −1.40 eV. It stays above half of that from −2.38 to −1.23 eV, which reaches beyond those 1.5 eV. Within 1.5 eV of the Fermi level it is lowest (0.58) at −0.65 eV."]}, "run_times": {"this_property": ["Our DFT code, r²SCAN single point with density of states (10 atoms, 225 k-points, 1,377-point k-mesh for the density of states): 31 s on 16 vCPUs (Intel Xeon)."]}}